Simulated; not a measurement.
{"formula": "K2Pd3Tl", "space_group": "R-3m", "property": "optical response and colour of a metal", "method": {"name": "r²SCAN", "program": "dft", "known_error": "In our tests on 21 metals, its reflectance near 633 nm missed the measured one by 4 percentage points in the median, but by 19 to 28 in copper, TiN and AuAl₂, and in an earlier test by 38 in VN."}, "notes": ["The spectrum is that of independent particles, without local fields or spin–orbit coupling. The free electrons' damping isn't calculated, but taken as 0.1 eV. The transitions between bands are smeared by 0.1 eV, and their lifetimes, which would smooth peaks and dips, are left out.", "A reflectance is a flat surface's at normal incidence, and the colour is that of its mirror reflection in daylight. They and ε are means over polarisations. The film is free-standing and has that mean ε, and the sunlight is AM1.5G. The sphere is far smaller than the wavelength, and a value for a range is a mean over photon energy.", "The lowest plasmon is taken as the first energy at which ε₁ rises through zero with an ε₂ under 2, or under 5 if that zero is sharp. The strongest peak of energy loss can lie far higher."], "structure": {"cell": {"a": 5.836, "c": 13.453}, "sites": [["K", "6c", 0, 0, 0.3796], ["Pd", "9d", 0.5, 0, 0.5], ["Tl", "3a", 0, 0, 0]], "relaxed_in": "r²SCAN", "starting_structure": "a calculated one from the Alexandria database"}, "values": {"unscreened_plasma_energy_of_free_electrons_eV": 4.09, "least_unscreened_plasma_energy_over_polarisations_eV": 3.22, "polarisation_of_plasmon_and_onset": "along c", "lowest_plasmon_eV": 7.48, "interband_onset_eV": null, "reflectance_percent": {"450 nm": 51, "550 nm": 49, "633 nm": 49, "650 nm": 50}, "permittivity_at_633_nm": {"ε1": -0.53, "ε2": 14}, "interband_ε2": {"0.5 eV": 10, "0.75 eV": 10, "1 eV": 13, "1.25 eV": 14, "1.5 eV": 18, "2 eV": 14, "3 eV": 8.2, "5 eV": 3.0}, "plasmonic_quality_−ε1/ε2_at_633_nm": 0.04, "colour_CIELAB": {"L*": 76, "a*": 1, "b*": -2, "C*": 3}, "sunlight_absorbed_by_an_opaque_piece_percent": 48, "daylight_through_a_10_nm_film_percent": 31, "width_of_hyperbolic_range_eV": 0.0, "absorption_of_a_small_sphere_in_water_um2_per_um3": {"400 to 700 nm": 22, "700 to 1350 nm": 7.4}, "mean_interband_ε2_from_800_to_2500_nm": 13}, "ground_state": {"method": "r²SCAN", "program": "dft", "energy_above_hull_meV_per_atom": 0, "magnetic_order": "none"}, "notes_on_the_results": {"notes": ["The free electrons' plasma energy is 4.09 eV (3.2 across c and 5.4 along c). The plasmon is given for light polarised along c, where the crystal conducts best. That polarisation's ε₁ first rises through zero at 1.47 eV, but with an ε₂ of 13 that is too damped to count as a plasmon. The lowest zero that is sharp, or has little loss, is the plasmon at 7.48 eV. By axis, the lowest plasmons are: none under 8 eV (a zero at 0.71 eV is too damped) across c and 7.48 eV (a zero at 1.47 eV is too damped) along c.", "Up to 8 eV, the mean ε₂ of the transitions between bands has a local peak of 20 at 1.6 eV. For light polarised along c, the ε₂ of the transitions between bands is already over 1 at 0.3 eV, the lowest energy that is looked at, so no onset is given. A clear window, in which it stays under 1 just above the plasmon, is looked for only where the plasmon lies under 5 eV.", "At 633 nm, by axis, ε is −2.5 + 14i across c and 3.4 + 14i along c. Depending on the polarisation, it reflects 52% across c and 44% along c, a contrast of 8 points.", "The absorption of a small sphere of it in water has no strong, clear peak between 0.5 and 5 eV, but rises to 92 μm² per μm³ by 5 eV. The sphere's plasmon needs ε₁ near −3.5 and a small ε₂.", "From 5.34 eV to 6.24 eV, ε₁ is negative for one polarisation and positive for another, and that is the widest of several such stretches. But to count as hyperbolic it has to be larger in size than ε₂ in both, and no such range is 0.05 eV wide. Within that stretch it comes nearest at 5.64 eV, where ε is 0.64 + 2.2i across c and −0.70 + 2.4i along c."]}, "run_times": {"this_property": ["r²SCAN single point with independent-particle optics (6 atoms, 8×8×8 k-mesh, 96 bands, k·p interpolation between the k-points): 60 s on 4 vCPUs (Intel Xeon)."]}}